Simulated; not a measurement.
{"formula": "SrPd", "space_group": "Cmcm", "property": "optical response and colour of a metal", "method": {"name": "r²SCAN", "program": "dft", "known_error": "In our tests on 21 metals, its reflectance near 633 nm missed the measured one by 4 percentage points in the median, but by 19 to 28 in copper, TiN and AuAl₂, and in an earlier test by 38 in VN."}, "notes": ["The spectrum is that of independent particles, without local fields or spin–orbit coupling. The free electrons' damping isn't calculated, but taken as 0.1 eV. The transitions between bands are smeared by 0.1 eV, and their lifetimes, which would smooth peaks and dips, are left out.", "A reflectance is a flat surface's at normal incidence, and the colour is that of its mirror reflection in daylight. They and ε are means over polarisations. The film is free-standing and has that mean ε, and the sunlight is AM1.5G. The sphere is far smaller than the wavelength, and a value for a range is a mean over photon energy.", "The lowest plasmon is taken as the first energy at which ε₁ rises through zero with an ε₂ under 2, or under 5 if that zero is sharp. The strongest peak of energy loss can lie far higher."], "values": {"unscreened_plasma_energy_of_free_electrons_eV": 2.14, "least_unscreened_plasma_energy_over_polarisations_eV": 1.87, "polarisation_of_plasmon_and_onset": "along c", "lowest_plasmon_eV": 6.37, "interband_onset_eV": null, "reflectance_percent": {"450 nm": 43, "550 nm": 44, "633 nm": 46, "650 nm": 47}, "permittivity_at_633_nm": {"ε1": -1.0, "ε2": 11}, "interband_ε2": {"0.5 eV": 35, "0.75 eV": 30, "1 eV": 29, "1.25 eV": 25, "1.5 eV": 16, "2 eV": 10, "3 eV": 8.3, "5 eV": 4.1}, "plasmonic_quality_−ε1/ε2_at_633_nm": 0.1, "colour_CIELAB": {"L*": 72, "a*": 1, "b*": 1, "C*": 2}, "sunlight_absorbed_by_an_opaque_piece_percent": 49, "daylight_through_a_10_nm_film_percent": 39, "width_of_hyperbolic_range_eV": 0.0, "absorption_of_a_small_sphere_in_water_um2_per_um3": {"400 to 700 nm": 24, "700 to 1350 nm": 6.9}, "mean_interband_ε2_from_800_to_2500_nm": 27}, "structure": {"cell": {"a": 4.244, "b": 11.335, "c": 4.514}, "sites": [["Sr", "4c", 0, 0.139, 0.25], ["Pd", "4c", 0, 0.429, 0.25]], "relaxed_in": "r²SCAN", "starting_structure": "a calculated one from the Materials Project"}, "ground_state": {"method": "r²SCAN", "program": "dft", "energy_above_hull_meV_per_atom": 0, "magnetic_order": "none"}, "notes_on_the_results": {"notes": ["The free electrons' plasma energy is 2.14 eV (1.9 along a, 2.0 along b and 2.5 along c). The plasmon is given for light polarised along c, where the crystal conducts best. That polarisation's ε₁ first rises through zero at 0.52 eV, but with an ε₂ of 55 that is too damped to count as a plasmon. The lowest zero that is sharp, or has little loss, is the plasmon at 6.37 eV. By axis, the lowest plasmons are: 6.72 eV (a zero at 0.31 eV is too damped) along a, 7.33 eV (a zero at 0.38 eV is too damped) along b and 6.37 eV (a zero at 0.52 eV is too damped) along c.", "For light polarised along c, the ε₂ of the transitions between bands is already over 1 at 0.3 eV, the lowest energy that is looked at, so no onset is given. A clear window, in which it stays under 1 just above the plasmon, is looked for only where the plasmon lies under 5 eV.", "At 633 nm, by axis, ε is −0.13 + 11i along a, 2.0 + 9.6i along b and −4.9 + 11i along c. Depending on the polarisation, it reflects 44% along a, 38% along b and 55% along c, a contrast of 17 points.", "The absorption of a small sphere of it in water has no strong, clear peak between 0.5 and 5 eV, but rises to 114 μm² per μm³ by 5 eV. The sphere's plasmon needs ε₁ near −3.5 and a small ε₂.", "From 1.76 eV to 3.61 eV, ε₁ is negative for one polarisation and positive for another, and that is the widest of several such stretches. But to count as hyperbolic it has to be larger in size than ε₂ in both, and no such range is 0.05 eV wide. Within that stretch it comes nearest at 2.12 eV, where ε is 1.1 + 11i along a, 3.3 + 10i along b and −3.6 + 10i along c."]}, "run_times": {"this_property": ["r²SCAN single point with independent-particle optics (4 atoms, 560 k-points, 51 empty bands): 15 min on 4 vCPUs (Intel Xeon)."]}}